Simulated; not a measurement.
{"formula": "Ag3CrF6", "space_group": "R-3c", "property": "Bader charges", "method": {"name": "r²SCAN+U (U = 1 eV on Cr), with Bader's analysis of the density", "program": "our DFT code", "known_error": "In our tests on over 100 crystals, our DFT code's and VASP's mean charges of an element differed by 0.01 e in the median, and by about 0.3 e at most, in perchlorates, where our DFT code's match a calculation with all the electrons."}, "notes": ["A Bader charge is not an oxidation state: in a salt it's usually smaller, and in an alloy it also counts how the atoms share the space.", "Our own script averages the atoms' charges, and gives any maximum of the density on a bond between two like atoms of a non-metal or metalloid to those atoms.", "The remaining notes are on the crystal's structure and ground state.", "In our tests on five chlorides and bromides, the gap in r²SCAN with a U was up to 1.5 eV too narrow. We have tested no fluoride, whose gap may be several eV too narrow.", "r²SCAN+U can choose the wrong magnetic order, or give one to a crystal that really has none."], "caution": "The crystal's structure or ground state is in some doubt; see the notes after the results.", "values": {"mean_charges_e": {"Ag": 0.81, "Cr": 2.03, "F": -0.74}, "mean_basin_volumes_Å3": {"Ag": 19.1, "Cr": 7.4, "F": 13.1}}, "structure": {"cell": {"a": 9.554, "c": 11.011}, "sites": [["Ag", "18e", 0.3476, 0, 0.25], ["Cr", "6b", 0, 0, 0], ["F", "36f", 0.0312, 0.1807, 0.4038]], "relaxed_in": "r²SCAN+U (U = 1 eV on Cr)", "starting_structure": "a calculated one from the Alexandria database"}, "ground_state": {"method": "r²SCAN+U", "program": "our DFT code", "energy_above_hull_meV_per_atom": 26, "magnetic_order": "ferromagnetic", "kind_of_order_is_decided_in_this_method": false}, "notes_on_the_results": {"notes": ["The remaining notes are on the crystal's structure and ground state.", "The magnetic order is undecided, since the lowest states are too close to rank with confidence.", "The gap depends on the order: in r²SCAN+U and on the same k-points, another state, with opposed spins and no net moment, has a gap that is 0.06 eV wider."]}, "run_times": {"this_property": ["Our DFT code, r²SCAN+U single point with Bader charges (20 atoms, 128 k-points, spin-polarised): 32 s on 16 vCPUs (AMD EPYC)."]}}